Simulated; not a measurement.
{"formula": "NiZnSi", "space_group": "Pnma", "property": "electric field gradients and quadrupole couplings", "method": {"name": "r²SCAN", "program": "our DFT code", "known_error": "In our tests on 74 crystals, 83 quadrupole couplings of various elements lay typically 10% from the measured ones, and within 25% four times in five, though small ones can be far off."}, "notes": ["The gradients are for atoms at rest. Vzz is the tensor's principal value of largest size. A coupling is the size of eQVzz/h, for the isotope's tabulated quadrupole moment Q (Stone, IAEA, INDC(NDS)-0833, 2021).", "The gradient at Ni is less sure than the known error says. In our repeats of gradients over 0.3 × 10²¹ V/m² that passed our other checks, our DFT code's and VASP's sizes differed by over a quarter at 17 of 48 sites of Ni and 12 of 44 of Ir, against 4% of all others."], "caution": "Some of these results are doubtful; see the notes after them.", "values": {"sites": {"Ni": {"Vzz_1e21_V_per_m2": 1.22, "asymmetry": 0.33, "isotope": "61Ni", "quadrupole_coupling_size_MHz": 4.77, "highest_NQR_line_MHz": 2.43}, "Zn": {"Vzz_1e21_V_per_m2": 2.9, "asymmetry": 0.39, "Vzz_axis": "at 62° to its shortest bond (to Ni)", "isotope": "67Zn", "quadrupole_coupling_size_MHz": 8.54, "highest_NQR_line_MHz": 2.49}, "Si": {"Vzz_1e21_V_per_m2": -2.2, "asymmetry": 0.22}}}, "structure": {"cell": {"a": 5.638, "b": 3.576, "c": 7.466}, "sites": [["Ni", "4c", 0.2175, 0.25, 0.1619], ["Zn", "4c", 0.4637, 0.25, 0.8474], ["Si", "4c", 0.3455, 0.25, 0.4607]], "relaxed_in": "r²SCAN", "starting_structure": "a calculated one from the Open Quantum Materials Database"}, "ground_state": {"method": "r²SCAN", "program": "our DFT code", "energy_above_hull_meV_per_atom": 84, "magnetic_order": "none"}, "notes_on_the_results": {"notes": ["At Ni and Si, a coarser mesh of k-points may change the gradient by up to a quarter, or by 0.04 × 10²¹ V/m² where it is small."]}, "run_times": {"this_property": ["Our DFT code, r²SCAN single point with electric field gradients (12 atoms, 1,152 k-points): 22 s on 16 vCPUs (Intel Xeon).", "Our DFT code, r²SCAN single point with electric field gradients (12 atoms, 600 k-points): 71 s on 4 vCPUs (Intel Xeon).", "Together these used 11 vCPU-minutes."]}}